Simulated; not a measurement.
{"formula": "Sc2ZrNbN4", "space_group": "P2/m", "property": "orbital make-up of the electronic states", "method": {"name": "r²SCAN, with Löwdin's projections of the states", "program": "our DFT code", "known_error": "In our tests on 61 crystals, our DFT code and VASP agreed within 0.05 eV on a centre and 1 point on a share nine times in ten, but another choice of orbitals often changes a share by 10 to 60% of itself, and typically moves a centre by 0.1 eV, or by 0.3 for an early metal's d and 0.7 for a metal's p."}, "notes": ["Our DFT code projects the states on free atoms' orbitals, made orthogonal by Löwdin's method, and our own script averages over energy, so counts and shares are approximate.", "A shell's centre is the mean energy of the middle 80% of its filled states, over all its element's atoms, and its marks are the means around their 10% and 90% points. Its count includes its share of the bonds, so a formally empty shell has one too.", "What a shell has below the lowest energy that is counted, as in the 2s bands of N, O and F, is left out, so its count can be short.", "Energies are from the Fermi level, and states are counted down to −12 eV. A shell may have gaps between its marks, so its centre is a mean and needn't be a level. Weight in a distant band can pull a mark far out, and the centre too.", "Densities of states are of both spins, and are converged to about 5%, except beside narrow peaks and in dips. Those at the Fermi level are averaged over about 0.1 eV, so beside a steep edge they take in its tail.", "The rest of the states lies in shells that aren't named, such as most elements' outer s, or in no orbital, as between the atoms. Most metals' empty p shells aren't projected on, so their neighbours' counts and shares take in part of that weight.", "The d shell of Sc is wide enough to take in part of the neighbours' states, so its weight in the filled states and at the Fermi level can be too high."], "structure": {"cell": {"a": 5.476, "b": 3.162, "c": 5.529, "beta": 109.3}, "sites": [["Sc", "1a", 0, 0, 0], ["Sc", "1e", 0.5, 0.5, 0], ["Zr", "1f", 0, 0.5, 0.5], ["Nb", "1g", 0.5, 0, 0.5], ["N", "2m", 0.2522, 0, 0.7505], ["N", "2n", 0.2529, 0.5, 0.2504]], "relaxed_in": "r²SCAN", "starting_structure": "a calculated one from the Alexandria database"}, "values": {"filled_shells": {"Sc 3d": {"electrons_per_atom": 1.5, "centre_eV": -4.18, "lower_mark_eV": -6.2, "upper_mark_eV": -0.8}, "Zr 4d": {"electrons_per_atom": 2.3, "centre_eV": -4.5, "lower_mark_eV": -6.6, "upper_mark_eV": -0.7}, "Nb 4d": {"electrons_per_atom": 3.4, "centre_eV": -3.99, "lower_mark_eV": -6.5, "upper_mark_eV": -0.4}, "N 2p": {"electrons_per_atom": 4.2, "centre_eV": -4.91, "lower_mark_eV": -6.4, "upper_mark_eV": -3.3}}, "states_at_the_fermi_level_per_eV_per_atom": 0.33, "mean_states_per_eV_per_atom_in_ranges_from_the_fermi_level": {"−1.5 to 0 eV": 0.21, "−0.3 to 0 eV": 0.29, "0 to 0.3 eV": 0.33, "0 to 1.5 eV": 0.34}, "shares_at_the_fermi_level_percent": {"Nb 4d": 43, "Sc 3d": 19, "N 2p": 18, "Zr 4d": 17, "the rest": 3}, "states_at_the_fermi_level_per_eV_per_atom_of_its_element": {"Sc 3d": 0.25, "Zr 4d": 0.46, "Nb 4d": 1.15, "N 2p": 0.12}}, "ground_state": {"method": "r²SCAN", "program": "our DFT code", "energy_above_hull_meV_per_atom": 85, "magnetic_order": "none"}, "notes_on_the_results": {"notes": ["Within 1.5 eV of the Fermi level the density of states, per eV and atom and averaged over about 0.1 eV, is highest (0.37) at +0.55 eV. Within 1.5 eV of the Fermi level it is lowest (0.11) at the lower end of that range."]}, "run_times": {"this_property": ["Our DFT code, r²SCAN single point with density of states (8 atoms, 539 k-points, 3,549-point k-mesh for the density of states): 35 s on 16 vCPUs (Intel Xeon)."]}}